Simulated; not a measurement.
{"formula": "ZnS2O7", "space_group": "P-1", "property": "point defect", "of": {"defect": "O vacancy", "site": ["O", "2i", 0.1425, 0.8444, 0.8191]}, "method": {"name": "r²SCAN supercell at one k-point, searched from several starting structures in PBEsol, corrected for its size, and set against HSE06's band edges", "program": "VASP 6.6.1, with our DFT code for the band edges and the permittivity, and pydefect 0.10.1 for the correction", "known_error": "Seven anion vacancies' levels were 0.6 eV from measured ones on average; formation energies were 0.5 eV off for Schottky and Frenkel pairs, nearly all in halides, and a like calculation of neutral oxygen vacancies was 0.8 eV off."}, "notes": ["Only the nearest neighbours are listed, so longer bonds may be left out.", "The remaining notes are on the crystal's structure and ground state.", "The gap in r²SCAN is typically 20 to 30% too narrow, by our tests."], "caution": "Some of these results are doubtful; see the notes after them.", "structure": {"cell": {"a": 4.872, "b": 7.019, "c": 8.162, "alpha": 93.37, "beta": 94.23, "gamma": 107.41}, "sites": [["Zn", "1a", 0, 0, 0], ["Zn", "1h", 0.5, 0.5, 0.5], ["S", "2i", 0.0259, 0.6528, 0.2732], ["S", "2i", 0.3626, 0.7445, 0.8147], ["O", "2i", 0.0977, 0.8241, 0.1778], ["O", "2i", 0.1425, 0.8444, 0.8191], ["O", "2i", 0.1228, 0.3228, 0.5833], ["O", "2i", 0.2654, 0.5736, 0.3048], ["O", "2i", 0.2092, 0.5135, 0.8567], ["O", "2i", 0.4131, 0.1934, 0.0498], ["O", "2i", 0.4609, 0.7342, 0.6521]], "relaxed_in": "r²SCAN", "starting_structure": "a guess, made by putting other elements into another crystal's structure, and relaxing or resizing it with learned potentials"}, "values": {"stable_charges": null, "transition_levels": null, "formation_energy_with_fermi_level_at_valence_band_top_eV": null, "formation_energy_with_fermi_level_in_mid_gap_eV": null}, "ground_state": {"method": "r²SCAN", "program": "our DFT code", "energy_above_hull_meV_per_atom": 0, "magnetic_order": "none"}, "notes_on_the_results": {"notes": ["Charges from +2 to −4 were calculated, in a supercell of 60 atoms whose images lie 9.7 Å apart. There, at one mean-value k-point, away from Γ, VASP relaxed 16 defect structures with PBEsol, and then, with r²SCAN, the best at each charge that the defect held. A relaxation stops, often at its first step in the second functional, once it is predicted to gain under 4 meV more in the first or 8 meV in the second, and that gain is counted. One that runs out of steps may have up to 50 meV left. The size correction (after Kumagai and Oba) uses a static permittivity of 4.9 to 6.5 by axis. Of three sites it is on the one that is lowest at a charge of +2, by 0.22 and 0.36 eV in PBEsol. Its other charges were started only there, and on another site its levels may differ. Of the seven sites that O has, only three were calculated.", "The band edges are HSE06's, by our DFT code, 7.0 eV apart. Aligned by the mean electrostatic potential, HSE06's valence-band top lies 0.90 eV below r²SCAN's, and its conduction-band bottom 0.51 eV above r²SCAN's, whose gap is 5.59 eV with the supercell's settings. Unless it is said below, a deep level stays put while those edges move, so its depth changes by that edge's shift.", "The defect's levels aren't settled, since at a charge of −4 the whole cell rearranged. Started from the same rearrangement, the perfect supercell gains nothing that matters in PBEsol, so the rearrangement is the defect's own, and reaches too far for this cell.", "The study goes on without counting those runs of the defect, so none of the numbers below is settled. That leaves no calculated state at a charge of −4, though one there may be stable. It may lie far lower, so any formation energy below may be far too high, and any charge beyond those that were calculated is a guess. As the Fermi level rises through the gap, the defect's charge goes from +2 to 0, then −2, then −3. (+2/0) lies 1.45 eV above the valence-band top and 5.55 eV below the conduction-band bottom. It takes more than one electron at once, but there the charge +1 lies 0.05 eV higher, so near that a negative U isn't shown. (0/−2) lies 4.61 eV above the valence-band top and 2.39 eV below the conduction-band bottom. It takes more than one electron at once (negative U), and there the charge −1 lies 0.34 eV higher. (−2/−3) lies 5.91 eV above the valence-band top and 1.08 eV below the conduction-band bottom.", "At a charge of +2, one S atom nearby moves 1.3 Å away from the site, and then has 4 O at 1.41 to 1.69 Å. At a charge of 0, its nearest S (at first 1.45 Å away) moves about 0.1 Å inwards. At a charge of −2, one O atom nearby moves 1.9 Å, to lie between two empty sites, and then has 1 S at 1.44 Å, while one other O atom moves 1.8 Å towards the site. At a charge of −3, with one unpaired electron and 55% of the atoms' spin on one S, one O atom nearby moves 2.0 Å, to lie between two empty sites, and then has 1 S at 1.43 Å, while one other O atom moves 1.8 Å towards the site.", "Formation energy, not settled: 0.75 eV with the Fermi level in mid-gap (−2.15 eV at the valence-band top and −5.12 eV at the conduction-band bottom), under the conditions of growth that favour the defect most, with a chemical potential, counted from the element at 0 K, of −1.66 eV for O, in equilibrium with elemental S and solid ZnSO₄ (structure by analogy). Under the conditions that favour it least, it costs 0.56 eV more. Where the energy is below zero, the defect would form until it had moved the Fermi level.", "At a charge of −2 the defect can capture a hole from the valence-band top, which frees 4.26 eV. Its luminescence isn't settled, since its levels aren't, so these numbers are only for information. The atoms then rearrange, by 14.2 amu^½ Å in mass-weighted distance, and give 1.54 eV to phonons, so the emission peaks at 2.72 eV. Of that relaxation, 0.35 eV is the correction for the cell's size, mostly for the ions' polarisation beyond it. The motion and its forces are only those within the cell. An atom moves by 1.5 Å or more, so that distance is too long if a like site lies nearer. By the forces that set off that motion, the phonons' mean energy is 55 meV, and so the Huang–Rhys factor is 28. That makes the band 0.69 eV wide at half its height in the cold, and 0.77 eV at 300 K. The two states' parabolas cross 1.2 eV up, which is the classical barrier to capture without light. Any error in HSE06's gap passes into these energies. This capture is at the level (−1/−2), 4.26 eV above the valence-band top and 2.73 eV below the conduction-band bottom. That isn't among the levels above, since the state at a charge of −1 misses being stable by 0.34 eV where it comes nearest. In that state, with one unpaired electron and 53% of the atoms' spin on one S, its nearest S (at first 1.45 Å away) moves about 0.15 Å inwards.", "At a charge of −4 at least one starting structure didn't settle, or rearranged the whole cell, and is left out. At a charge of −3 the defect has more electrons than its kind usually holds. The extra electrons may be trapped on the host's atoms beside it, and no run shows whether they would be lower if trapped far away.", "These further numbers aren't settled. A state at a charge of −4 isn't counted, since the whole cell rearranged. If it is counted, then by r²SCAN's own states, at +2, +1, 0, −1, −2, −3 and −4, (−2/−4) lies 1.67 eV below the conduction-band bottom."]}, "run_times": {"this_property": ["Our DFT code, r²SCAN single point (20 atoms, 40 k-points): 13 s on 4 vCPUs (AMD EPYC).", "Our DFT code, HSE06 single point with band energies (20 atoms, 24 k-points, bands at 2 k-points): 80 s on 16 vCPUs (AMD EPYC).", "Our DFT code, r²SCAN single point with band energies (20 atoms, 72 k-points, bands at 4 k-points): 9 s on 16 vCPUs (AMD EPYC).", "Our DFT code, r²SCAN DFPT Γ-point phonons, permittivity and Born charges with their ground state (20 atoms, 40 k-points, further k-points of its own for the field's response): 54 s on 16 vCPUs (AMD EPYC).", "pydefect, finite-size charge corrections, 21 runs: 2 to 4 s each on 4 vCPUs, summing to 54 s.", "Its runs, timed or not, include those on the perfect crystal, and any on an element, but not those behind its hull of competing phases."]}}